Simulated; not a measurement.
{"formula": "InNbO4", "space_group": "P2/c", "property": "the volume at which its energy is least, and the bulk modulus", "method": {"name": "AFQMC on the volume, starting from the crystal as relaxed in r²SCAN", "program": "Our DFT code; VASP 6.6.1", "by_quantity": ["bulk modulus: AFQMC, under hydrostatic pressure; in a supercell of 12 atoms, carried to the infinite crystal by the RPA", "volume: AFQMC; in a supercell of 12 atoms, carried to the infinite crystal by the RPA"], "in_general": "Auxiliary-field quantum Monte Carlo (AFQMC), without a constraint, in a supercell of up to 168 electrons, carried to the infinite crystal by Hartree–Fock and the random-phase approximation (RPA). It takes three volumes, without vibrations. For twelve simple crystals its volumes lay 0.9% above the measurements in Goldzak et al. (2022) on average, and r²SCAN's 1.2%. Its bulk moduli missed by 2% (at most 8%), and r²SCAN's by 3%. Our DFT code does the random walk, with harder atomic datasets than a ground state's, at their own cutoff. VASP gives Hartree–Fock and the RPA. Our own scripts choose the supercells, extrapolate in the basis and the k-mesh, and add the parts.", "caveats": ["Our DFT code calculated the energy by auxiliary-field quantum Monte Carlo (AFQMC) at 10.94, 12.09 and 13.37 Å³ per atom, in a supercell of 12 atoms at one k-point, with a basis made from PBEsol's orbitals. VASP carried it to the infinite crystal by the random-phase approximation (RPA) on Hartree–Fock orbitals. The cell's shape changes as it does under a slight pressure in r²SCAN. At each volume, r²SCAN relaxed the atoms.", "The errors are judged from the walk's noise, and from our tests on other crystals against measurements and in larger supercells."]}, "notes": ["Our DFT code calculated the energy by auxiliary-field quantum Monte Carlo (AFQMC) at 10.94, 12.09 and 13.37 Å³ per atom, in a supercell of 12 atoms at one k-point, with a basis made from PBEsol's orbitals. VASP carried it to the infinite crystal by the random-phase approximation (RPA) on Hartree–Fock orbitals. The cell's shape changes as it does under a slight pressure in r²SCAN. At each volume, r²SCAN relaxed the atoms.", "The errors are judged from the walk's noise, and from our tests on other crystals against measurements and in larger supercells. The curve's shape is r²SCAN's: the volume takes only its slope from AFQMC, and the bulk modulus its curvature too."], "values": {"volume_by_AFQMC_in_Å³_per_atom": 11.91, "correction_by_AFQMC_to_the_volume_in_%": -1.5, "bulk_modulus_by_AFQMC_in_GPa": 172}, "structure": {"cell": {"a": 4.858, "b": 5.798, "c": 5.153, "beta": 91.02}, "sites": [["In", "2e", 0, 0.1811, 0.25], ["Nb", "2f", 0.5, 0.6782, 0.25], ["O", "4g", 0.2403, 0.1188, 0.5985], ["O", "4g", 0.2851, 0.3974, 0.0615]], "relaxed_in": "r²SCAN", "starting_structure": "a measured one from the Crystallography Open Database"}, "notes_on_the_results": {"notes": ["Volume by AFQMC: 11.91 ± 0.13 Å³ per atom, with the atoms at rest, which is 1.5% smaller than r²SCAN's 12.09.", "Bulk modulus by AFQMC: 172 ± 12 GPa, at that volume. On the same path r²SCAN gives 174 GPa, at its own volume.", "From the smallest volume to the largest, AFQMC's energy changes by 35 meV per atom, and r²SCAN's by −6. Of AFQMC's, Hartree–Fock gives 10, the RPA's correlation 72 and the walk −47.", "Found in the same way, and set against r²SCAN's, the volume with Hartree–Fock alone is about 1% smaller, and with the RPA on Hartree–Fock orbitals it is about 3% smaller."], "on_the_method": {"uncertainty_of_the_calculation": {"bulk modulus": "12 GPa", "volume": "0.13 Å³ per atom"}}}, "run_times": {"this_calculation": ["Our DFT code, PBEsol ground state (12 atoms, 3×3×3 k-mesh): 3 s on 4 vCPUs (AMD EPYC).", "Our DFT code, r²SCAN relaxation in a fixed cell, 7 runs (12 atoms, 256 k-points): from 5 s (1 step) to 24 s (5 steps) on 16 vCPUs (AMD EPYC), summing to 99 s.", "Our DFT code, free-projection AFQMC energy with its PBEsol orbitals, 3 runs (12 atoms, 1 k-point, 84 correlated electrons, 273 orbitals): from 12 min (statistical error of 1.7 meV per atom) to 31 min (statistical error of 1.2 meV per atom) on 32 vCPUs, summing to 56 min."]}}